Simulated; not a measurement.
{"formula": "Sr4MgIn", "space_group": "P4/mmm", "property": "magnetic ground state among collinear orders", "method": {"name": "r²SCAN", "program": "dft", "known_error": "On metals with no moment on V to Ni or in an f shell in our tests, it told rightly whether a magnet has a net moment or is an antiferromagnet in 4 of 7, gave moments to 7 of 18 that have no magnetic order, and made weak magnets' moments several times too large. Its competing phases and elements may have used any of our builds. Put on one zero, their energies agreed within 0.13 meV per atom in nine of ten, but about one magnetic run in fifty ended in another state."}, "notes": ["The moments are spins alone, and a site's is that within a sphere whose radius is about 0.4 of its atom's shortest bond.", "A label such as Sr1 counts that element's sites, in the structure's order."], "caution": "Some of these results are doubtful; see the notes after them.", "values": {"magnetic_order": "ferromagnetic", "kind_of_order_is_decided_in_this_method": false, "net_moment_μB_per_formula_unit": 0.67, "magnetisation_T": 0.031, "site_moments_μB": {"Sr1": 0.03, "Sr2": 0.04, "Mg": -0.03, "In": 0.09}, "spin_polarisation_at_fermi_level_percent": -17, "list_of_orders": [{"order": "parallel spins", "energy_meV_per_magnetic_atom": 0}, {"order": "no moments", "energy_meV_per_magnetic_atom": 15.2}]}, "structure": {"cell": {"a": 4.12, "c": 14.889}, "sites": [["Sr", "2g", 0, 0, 0.3683], ["Sr", "2h", 0.5, 0.5, 0.1431], ["Mg", "1a", 0, 0, 0], ["In", "1d", 0.5, 0.5, 0.5]], "relaxed_in": "r²SCAN", "starting_structure": "a calculated one from the Alexandria database"}, "ground_state": {"method": "r²SCAN", "program": "dft", "energy_above_hull_meV_per_atom": 49}, "notes_on_the_results": {"notes": ["By their coarse meshes of k-points, the list's energies can be several meV off.", "The polarisation is averaged over about 0.1 eV, and is negative since it favours the minority spin.", "The magnetic order is undecided, since no order with opposed spins was tried. The values are for parallel spins. DFT often gives a metal weak moments that the real one lacks, so this one's may not be real.", "This is the lowest state found from two collinear starts. The list's distances and energies, per In, are from rougher runs with fewer k-points, on the structure relaxed from parallel spins. With the two compared states relaxed and with the full k-points, the best other state lies 21 meV per In higher. Most of the moment lies outside the spheres of the atoms that count as magnetic, so these energies aren't couplings between those atoms' spins."]}}